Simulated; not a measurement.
{"material": "GaN with Be on 8.33% of the cation sites and O on 8.33% of the anion sites, stress-free", "wanted": "its permittivity, stiffness and piezoelectric constants", "series": ["Wurtzites with 4 Be on cation sites and 4 O on anion sites, in a cell of 48 formula units, stress-free: the host changes", "GaN with 4 X on cation sites and 4 O on anion sites, in a cell of 48 formula units, stress-free: the element X changes", "GaN with n Be on cation sites and n O on anion sites, in a cell of 48 formula units, stress-free: the number n changes"], "method": "Plane-wave PAW DFT in our DFT code, at 0 K, in a neutral periodic cell of 48 formula units, Ga44Be4N44O4, with a smooth cutoff centred at 570 eV (510 in HSE06). Structures were searched with the learned potential PET-MAD, and relaxed on the forces of r²SCAN+rVV10. The cations are in one fixed quasi-random arrangement. Vacancies and guest anions are on the lowest sites that a search of the stress-free phase found. The cell's a and c are relaxed, and it keeps its hexagonal shape. Values in r²SCAN, PBEsol, LDA and HSE06 are each relaxed again in that functional, on its own lattice. Gaps are between the last filled and the first empty level on four k-points that include Γ, after a search for lower electronic states. Optical permittivities and Born charges are by perturbation theory, on k-points that our DFT code refines. The ions' harmonic response, the stiffness and the Berry phases are by finite differences on a shifted 2×2×2 k-mesh, and in HSE06 on those four points.", "definitions": "Permittivities are relative and at fixed strain, stiffnesses are at fixed field, and piezoelectric constants are the proper ones. All are those of one domain, with no part from moving walls, hopping defects or a change of phase. Axis 3 is c, from a cation to the anion that it bonds along c, and the tensors are averaged about it. d33f = e33/C33 and e31f = e31 − e33·C13/C33 are a clamped film's, kt² = e33²/(e33² + ε₀·ε33·C33), and the sound speed is the longitudinal one at open circuit. The effective polar frequency is that at which one vibration with all the Born charges' strength would give the ions' part of the permittivity. The shifts are means along axis 3, for a field or a strain along it, and linearity is tested only there. Coordinations are Hoppe's effective ones.", "known_errors": ["Mean errors of r²SCAN+rVV10 against measurements at room temperature, with marks that were set beforehand: undoped wurtzites' stiffness, 5% on 15 values (mark 10%); undoped wurtzites' piezoelectric constants, 17% on 6 values (mark 20%); undoped wurtzites' static permittivity, 8% on 5 values (mark 15%); d33 in wurtzite alloys other than AlScN, 57% on 4 values (mark 30%), which misses; their gain in d33, 37% on 6 changes with doping (mark 50%); wurtzites' optical permittivity, 12% on 11 values (mark 10%) and 37% on 5 changes with doping (mark 50%), which misses.", "For GaN alone, the sizes were off by these amounts: static permittivity +0 to +1% (2 values); stiffness −2 to +5% (5 values); optical permittivity +1% (1 value).", "Most alloys' measured values are films' or resonators', and laboratories differ by up to about half, so that error may not all be the method's. Strained films, GaN's piezoelectric constants and hosts other than AlN, GaN and ZnO weren't checked against measurements.", "Against denser k-meshes, in three alloys, the semilocal permittivities, stiffnesses and e33 moved by 0.2% at most, and the shears' e by under 2%.", "In 8 polar cells VASP, along our DFT code's patterns of shifts, differed on average by 12.6% in the ions' part of ε33, 1.2% in e33 and 0.3% in C33.", "In 12 nitride alloys, the standard deviation between two or three quasi-random arrangements was 0 to 8% in e33, 1 to 12% in d33f and 0 to 5% in ε33."], "phases": {"wurtzite": {"static_permittivity_33": {"r²SCAN+rVV10": 11.13, "r²SCAN": 11.12, "PBEsol": 11.66, "LDA": 11.06, "HSE06": 10.37}, "static_permittivity_11": {"r²SCAN+rVV10": 10.2, "r²SCAN": 10.25, "PBEsol": 10.64, "LDA": 10.13, "HSE06": 9.71}, "optical_permittivity_33": {"r²SCAN+rVV10": 5.32, "r²SCAN": 5.3, "PBEsol": 5.8, "LDA": 5.62, "HSE06": 5.0}, "optical_permittivity_11": {"r²SCAN+rVV10": 5.17, "r²SCAN": 5.16, "PBEsol": 5.63, "LDA": 5.46, "HSE06": 4.88}, "e33_C_per_m2": {"r²SCAN+rVV10": 0.95, "r²SCAN": 0.97, "PBEsol": 0.79, "LDA": 0.83, "HSE06": 1.0}, "e31_C_per_m2": {"r²SCAN+rVV10": -0.01, "r²SCAN": 0.11, "PBEsol": -0.18, "LDA": -0.28, "HSE06": -0.03}, "e15_C_per_m2": {"r²SCAN+rVV10": -0.12, "r²SCAN": -0.1, "PBEsol": -0.15, "LDA": -0.2, "HSE06": -0.14}, "d33_pm_per_V": {"r²SCAN+rVV10": 2.7, "r²SCAN": 2.6, "PBEsol": 2.6, "LDA": 2.6, "HSE06": 2.8}, "d31_pm_per_V": {"r²SCAN+rVV10": -0.6, "r²SCAN": -0.2, "PBEsol": -0.9, "LDA": -1.1, "HSE06": -0.6}, "d15_pm_per_V": {"r²SCAN+rVV10": -1.3, "r²SCAN": -1.1, "PBEsol": -1.7, "LDA": -2.2, "HSE06": -1.4}, "d33f_pm_per_V": {"r²SCAN+rVV10": 2.41, "r²SCAN": 2.51, "PBEsol": 2.11, "LDA": 2.07, "HSE06": 2.58}, "e31f_C_per_m2": {"r²SCAN+rVV10": -0.22, "r²SCAN": -0.09, "PBEsol": -0.36, "LDA": -0.49, "HSE06": -0.24}, "thickness_coupling_kt2_percent": {"r²SCAN+rVV10": 2.3, "r²SCAN": 2.4, "PBEsol": 1.6, "LDA": 1.7, "HSE06": 2.7}, "C33_GPa": {"r²SCAN+rVV10": 393, "r²SCAN": 386, "PBEsol": 372, "LDA": 398, "HSE06": 387}, "C11_GPa": {"r²SCAN+rVV10": 320, "r²SCAN": 302, "PBEsol": 319, "LDA": 346, "HSE06": 307}, "C12_GPa": {"r²SCAN+rVV10": 112, "r²SCAN": 98, "PBEsol": 116, "LDA": 129, "HSE06": 98}, "C13_GPa": {"r²SCAN+rVV10": 88, "r²SCAN": 78, "PBEsol": 89, "LDA": 98, "HSE06": 78}, "C44_GPa": {"r²SCAN+rVV10": 92, "r²SCAN": 92, "PBEsol": 87, "LDA": 93, "HSE06": 95}, "sound_speed_along_c_km_per_s": {"r²SCAN+rVV10": 8.22, "r²SCAN": 8.19, "PBEsol": 8.0, "LDA": 8.16, "HSE06": 8.21}, "gap_eV": {"r²SCAN+rVV10": 2.48, "r²SCAN": 2.49, "PBEsol": 1.97, "LDA": 2.17, "HSE06": 3.39}, "lattice_constants_A": {"r²SCAN+rVV10": [3.152, 5.121], "r²SCAN": [3.161, 5.131], "PBEsol": [3.155, 5.132], "LDA": [3.125, 5.088], "HSE06": [3.165, 5.124]}, "what_explains_them_in_r²SCAN+rVV10": {"c_over_a": 1.625, "mean_u": 0.376, "least_and_most_buckling_of_a_column_A": [0.6, 0.73], "volume_per_cation_site_A3": 22.03, "density_g_per_cm3": 5.944, "by_element": {"Ga": {"coordination": 4.0, "bond_A": 1.937, "bader_charge_e": 1.68, "born_charge_11_33_e": [2.63, 2.76], "shift_against_N_pm_per_MV_per_cm": 0.23, "shift_against_N_pm_per_percent_of_strain": 0.87}, "Be": {"coordination": 3.4, "bond_A": 1.756, "bader_charge_e": 1.74, "born_charge_11_33_e": [1.88, 2.0], "shift_against_N_pm_per_MV_per_cm": 0.46, "shift_against_N_pm_per_percent_of_strain": 0.89}, "N": {"coordination": 3.9, "bond_A": 1.916, "bader_charge_e": -1.71, "born_charge_11_33_e": [-2.57, -2.7]}, "O": {"coordination": 3.7, "bond_A": 1.959, "bader_charge_e": -1.41, "born_charge_11_33_e": [-2.47, -2.65], "shift_against_N_pm_per_MV_per_cm": -0.27, "shift_against_N_pm_per_percent_of_strain": -0.56}}, "largest_shear_stress_that_the_held_shape_leaves_GPa": 0.4, "vacancies'_and_guest_anions'_sites": [{"what": "O", "bonded_sites": ["Be", "Ga", "Ga", "Ga"], "nearest_dopant_A": 1.9}, {"what": "O", "bonded_sites": ["Be", "Ga", "Ga", "Ga"], "nearest_dopant_A": 1.9}, {"what": "O", "bonded_sites": ["Be", "Be", "Ga", "Ga"], "nearest_dopant_A": 1.9}, {"what": "O", "bonded_sites": ["Be", "Ga", "Ga", "Ga"], "nearest_dopant_A": 1.9}], "effective_polar_frequency_11_33_per_cm": [512, 500], "ions'_part_of_the_permittivity_33": {"linear": 5.81, "between fields of ±1 MV/cm": 5.81}, "with_the_ions_clamped": {"e33_C_per_m2": -0.83, "C33_GPa": 465}, "ions'_part_of_e33_C_per_m2": {"linear": 1.78, "between strains of ±0.5%": 1.78}}}}, "changes": {"from": "GaN, stress-free", "the wurtzite phase's static permittivity along c": {"r²SCAN+rVV10": 0.59, "r²SCAN": 0.49, "PBEsol": 0.47, "LDA": 0.36, "HSE06": 0.09, "methods_agree_on_the_sign": "yes"}, "the wurtzite phase's e33, in C/m²": {"r²SCAN+rVV10": 0.16, "r²SCAN": 0.24, "PBEsol": 0.04, "LDA": 0.02, "HSE06": 0.23, "methods_agree_on_the_sign": "yes"}, "the wurtzite phase's d33 with its plane clamped, in pm/V": {"r²SCAN+rVV10": 0.45, "r²SCAN": 0.69, "PBEsol": 0.15, "LDA": 0.09, "HSE06": 0.66, "methods_agree_on_the_sign": "yes"}, "the wurtzite phase's thickness coupling kt², in %": {"r²SCAN+rVV10": 0.7, "r²SCAN": 1.0, "PBEsol": 0.1, "LDA": 0.0, "HSE06": 1.1, "methods_agree_on_the_sign": "too close to tell"}, "the wurtzite phase's C33, in GPa": {"r²SCAN+rVV10": -11, "r²SCAN": -13, "PBEsol": -10, "LDA": -11, "HSE06": -14, "methods_agree_on_the_sign": "yes"}}, "r²SCAN+rVV10_structure_of_the_wurtzite_phase": {"cell_A": [[9.455, 0.0, 0.0], [0.0, 10.918, 0.0], [0.0, 0.0, 10.242]], "fractional_positions": {"Ga": "0.0024 0.9997 0.9994; 0.1688 0.2505 0.9997; 0.0003 0.1680 0.2499; 0.1700 0.4172 0.2547; 0.0057 0.9994 0.4996; 0.1710 0.2509 0.4988; 0.0005 0.1670 0.7498; 0.1672 0.4164 0.7454; 0.0017 0.4993 0.9991; 0.1698 0.7504 0.9990; 0.0047 0.6653 0.2504; 0.1716 0.9178 0.2557; 0.0046 0.5003 0.4988; 0.1717 0.7512 0.4991; 0.9989 0.6677 0.7493; 0.1709 0.9187 0.7456; 0.3348 0.0003 0.9996; 0.4996 0.2539 0.9965; 0.3352 0.1648 0.2549; 0.5002 0.4207 0.2474; 0.4938 0.2476 0.5066; 0.3367 0.1682 0.7469; 0.3380 0.4979 0.9944; 0.5016 0.7484 0.0043; 0.3369 0.6634 0.2536; 0.5014 0.9115 0.2479; 0.4980 0.7415 0.4964; 0.3345 0.6656 0.7458; 0.4953 0.9175 0.7454; 0.6652 0.0001 0.9987; 0.8335 0.2509 0.9999; 0.6659 0.1685 0.2494; 0.8295 0.4216 0.2502; 0.6673 0.0026 0.5007; 0.8337 0.2509 0.5005; 0.6636 0.1707 0.7496; 0.8283 0.4180 0.7494; 0.6636 0.5004 0.0018; 0.8324 0.7491 0.9971; 0.8340 0.9190 0.2506; 0.6645 0.5031 0.5027; 0.8289 0.7472 0.4961; 0.6630 0.6623 0.7499; 0.8318 0.9159 0.7490", "Be": "0.3189 0.0084 0.5070; 0.5167 0.4091 0.7543; 0.3238 0.5038 0.5021; 0.6494 0.6575 0.2566", "N": "0.0021 0.9984 0.1894; 0.1687 0.2500 0.1897; 0.0005 0.1676 0.4386; 0.1790 0.4215 0.4441; 0.9991 0.9994 0.6887; 0.1675 0.2506 0.6878; 0.0008 0.1670 0.9393; 0.1687 0.4174 0.9342; 0.0009 0.5002 0.1889; 0.1696 0.7508 0.1892; 0.0003 0.6691 0.4371; 0.1798 0.9214 0.4440; 0.9989 0.5007 0.6882; 0.1669 0.7490 0.6885; 0.0005 0.6675 0.9403; 0.1687 0.9169 0.9362; 0.3376 0.9988 0.1888; 0.4997 0.2531 0.1894; 0.3344 0.1568 0.4435; 0.3340 0.0029 0.6759; 0.5000 0.2633 0.6923; 0.3345 0.1663 0.9373; 0.5024 0.4174 0.9247; 0.3337 0.4992 0.1847; 0.5101 0.7435 0.1951; 0.3326 0.6542 0.4429; 0.4998 0.7494 0.6842; 0.3355 0.6654 0.9349; 0.4999 0.9147 0.9367; 0.6666 0.9990 0.1899; 0.8328 0.2524 0.1892; 0.6629 0.1691 0.4389; 0.8310 0.4182 0.4397; 0.6646 0.0014 0.6877; 0.8334 0.2504 0.6890; 0.6665 0.1667 0.9391; 0.8328 0.4182 0.9393; 0.6643 0.5110 0.1935; 0.6639 0.6650 0.4257; 0.8325 0.9164 0.4378; 0.6538 0.4947 0.6900; 0.8297 0.7482 0.6866; 0.6672 0.6668 0.9388; 0.8335 0.9162 0.9401", "O": "0.4892 0.4201 0.4411; 0.4986 0.9156 0.4395; 0.3314 0.5008 0.6735; 0.8330 0.7493 0.1890"}}, "run_times": ["one phase's search with PET-MAD, and its r²SCAN+rVV10 relaxations in our DFT code, 2 runs (96 atoms): 599 to 1,420 s each on 8 vCPUs (AMD EPYC).", "r²SCAN+rVV10 relaxations and responses to fields and strains, for 1 phase, in our DFT code (96 atoms): 101 s on one H200.", "the phases relaxed again in r²SCAN, in our DFT code, with steps from PET-MAD (96 atoms): 77 s on 8 vCPUs (AMD EPYC).", "r²SCAN relaxations and responses to fields and strains, for 1 phase, in our DFT code (96 atoms): 66 s on one H200.", "the phases relaxed again in PBEsol, in our DFT code, with steps from PET-MAD (96 atoms): 27 s on 8 vCPUs (AMD EPYC).", "PBEsol relaxations and responses to fields and strains, for 1 phase, in our DFT code (96 atoms): 74 s on one H200.", "the phases relaxed again in LDA, in our DFT code, with steps from PET-MAD (96 atoms): 28 s on 8 vCPUs (AMD EPYC).", "LDA relaxations and responses to fields and strains, for 1 phase, in our DFT code (96 atoms): 48 s on one H200.", "HSE06 relaxations and responses to fields and strains, for 1 phase, in our DFT code (96 atoms): 196 s on one H200."]}